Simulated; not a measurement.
{"formula": "Ga3AlP4", "space_group": "P-43m", "property": "a dopant's or impurity's charge states, levels and formation energy", "of": {"defect": "Ag on Al's site"}, "series": ["Guests on Al's site in Ga3AlP4 (P-43m)", "Ag on Al's site in different crystals"], "results": {"r²SCAN": {"method": {"name": "r²SCAN supercell at one k-point, searched from several starting structures in PBEsol, corrected for its size, and set against HSE06's band edges", "program": "VASP 6.6.1 for the supercells and the alignment of the band edges, and our DFT code for the host's permittivities, gap in HSE06 and competing phases, with our own scripts for the search, the relaxations and the size correction", "known_error": "As it's run here, against 33 measured levels of 4d and 5d metals on a site (21 in Si or Ge), this method was 0.18 eV off on average, or 14% of the gap (35% at worst), and mostly too high, where guessing mid-gap is 26% off. Any that it didn't find in the gap (5) count as at its edge. That passed our mark. The tests of the method as it's run here weren't blind: the calculation, and our rules for which values count, were refined after results on those cases had been seen, though nothing was fitted to them. Localised holes have come out as much as 0.8 eV too deep, which for Zn in Ga₂O₃ was 108% of the measured depth. Formation energies were checked only for 8 interstitial 3d metals in Si, and were 0.43 eV (16%) from measured ones on average, and mostly too low.", "formation_energies": "They are VASP's, all lowered by 0.01 eV, which is our DFT code's difference from it on single points at a charge of −2, each with its own elements. That is because VASP's PAW files here are lighter."}, "values": {"host_band_gap_in_HSE06_eV": 2.29, "stable_charges": [1, 0, -1, -2], "transition_levels": [{"charges": "+1/0", "above_valence_band_eV": 0.09, "below_conduction_band_eV": 2.19}, {"charges": "0/-1", "above_valence_band_eV": null, "below_conduction_band_eV": null}, {"charges": "-1/-2", "rests_on": "the carrier's orbital in the distorted cell without it, which avoids self-interaction", "above_valence_band_eV": 1.05, "below_conduction_band_eV": 1.23}], "formation_energy_with_fermi_level_at_valence_band_top_eV": {"+2": 2.97, "+1": 2.19, "0": 2.29, "-1": 2.85, "-2": 3.9}, "formation_energy_with_fermi_level_in_mid_gap_eV": 1.61, "growth_for_these_energies": {"favours_the_defect": "most", "chemical_potentials_from_elements_at_0_K_eV": {"Ag": 0.0, "Al": -1.42}, "in_equilibrium_with": ["elemental Ag", "solid Ag₃P₁₁ from the Materials Project", "solid AlP from the Materials Project"]}, "unpaired_electrons": {"+1": 3, "0": null, "-1": 1, "-2": 0}}, "bader_charges": {"method": "Bader's partition of r²SCAN's density in our DFT code, on VASP's structures and spins, in units of e. They are usually much smaller than formal charges.", "by_the_cell's_charge": {"+1": {"guest": 0.21, "atom_that_it_replaces": 2.21, "nearest_neighbours": [{"element": "P", "count": 4, "mean_charge": -0.7, "in_the_perfect_crystal": -1.24}]}, "0": {"guest": 0.18, "atom_that_it_replaces": 2.21, "nearest_neighbours": [{"element": "P", "count": 4, "mean_charge": -0.76, "in_the_perfect_crystal": -1.24}]}, "−2": {"guest": 0.09, "atom_that_it_replaces": 2.21, "nearest_neighbours": [{"element": "P", "count": 4, "mean_charge": -0.87, "in_the_perfect_crystal": -1.24}]}}}, "second_code": {"method": "Our DFT code repeated the stable states in r²SCAN as single points on VASP's structures and spins, with its own PAW files and its own energies of the elements. It then searched each for a lower electronic state, with the spin free and the atoms held. The structures, the band edges, any change in a larger supercell and any hydrogen-like estimate are taken from the first calculation, so those aren't checked. For a localised carrier only the closed shell at its structure was repeated, since its energy is taken from that.", "levels_above_valence_band": {"(+1/0)": {"VASP_eV": 0.09, "dft_eV": 0.09, "difference_as_percent_of_the_gap": -0.2}, "(−1/−2)": {"VASP_eV": 1.05, "dft_eV": 1.04, "difference_as_percent_of_the_gap": -0.5}}, "formation_energy_from_the_elements_in_mid_gap": {"VASP_eV": 3.04, "dft_eV": 3.03, "difference_as_percent": -0.4}, "search_by_charge": {"+1": "It found no state more than 0.05 eV lower.", "0": "It found no state more than 0.05 eV lower.", "−2": "It found no state more than 0.05 eV lower."}}}, "HSE06": {"method": {"name": "HSE06 supercell at one k-point, with the atoms relaxed from where r²SCAN left them after a search in PBEsol, and corrected for its size", "program": "Our DFT code, after the semilocal runs in VASP 6.6.1, with our own scripts for the search, the relaxations and the size correction", "known_error": "As it's run here, against 33 measured levels of 4d and 5d metals on a site (21 in Si or Ge), this method was 0.12 eV off on average, or 10% of the gap (32% at worst), and mostly too high, where guessing mid-gap is 26% off. Any that it didn't find in the gap (6) count as at its edge. That passed our mark. The tests of the method as it's run here weren't blind: the calculation, and our rules for which values count, were refined after results on those cases had been seen, though nothing was fitted to them. It usually binds a localised hole less deeply than the study in r²SCAN does."}, "values": {"host_band_gap_eV": 2.29, "stable_charges": [1, 0, -1, -2], "transition_levels": [{"charges": "+1/0", "above_valence_band_eV": 0.01, "below_conduction_band_eV": 2.27}, {"charges": "0/-1", "above_valence_band_eV": 0.5, "below_conduction_band_eV": 1.79}, {"charges": "-1/-2", "above_valence_band_eV": 0.92, "below_conduction_band_eV": 1.37}], "capture_of_a_carrier": {"charge_before": -1, "captures": "electron", "zero_phonon_line_eV": 1.37, "relaxation_energy_eV": 0.19, "mean_phonon_energy_meV": 29, "huang_rhys_factor": 6.4, "classical_barrier_to_nonradiative_capture_eV": 1.87, "emission_peak_if_radiative_eV": 1.18, "emission_width_at_300_K_eV": 0.24}}}, "DD-RSH-CAM": {"method": {"name": "DD-RSH-CAM supercell at one k-point, with the atoms relaxed from where r²SCAN left them after a search in PBEsol, and corrected for its size", "program": "Our DFT code, after the semilocal runs in VASP 6.6.1, with our own scripts for the search, the relaxations and the size correction", "known_error": "As it's run here, against 31 measured levels of 4d and 5d metals on a site (21 in Si or Ge), this method was 0.17 eV off on average, or 13% of the gap (32% at worst), and mostly too high, where guessing mid-gap is 25% off. Any that it didn't find in the gap (6) count as at its edge. That passed our mark. It gave no value for 2 more. The tests of the method as it's run here weren't blind: the calculation, and our rules for which values count, were refined after results on those cases had been seen, though nothing was fitted to them. Localised holes have come out over 1 eV too deep, which for Li in MgO is over 150% of the measured depth."}, "values": {"host_band_gap_eV": 2.37, "stable_charges": [1, 0, -1, -2], "transition_levels": [{"charges": "+1/0", "above_valence_band_eV": 0.11, "below_conduction_band_eV": 2.27}, {"charges": "0/-1", "above_valence_band_eV": 0.58, "below_conduction_band_eV": 1.79}, {"charges": "-1/-2", "above_valence_band_eV": 0.98, "below_conduction_band_eV": 1.39}], "capture_of_a_carrier": {"charge_before": -1, "captures": "electron", "zero_phonon_line_eV": 1.39, "relaxation_energy_eV": 0.19, "mean_phonon_energy_meV": 30, "huang_rhys_factor": 6.5, "classical_barrier_to_nonradiative_capture_eV": 1.88, "emission_peak_if_radiative_eV": 1.2, "emission_width_at_300_K_eV": 0.25}}}}, "formation_energy_from_the_elements_in_mid_gap": {"about": "The guest comes from its element at 0 K, and any atom that it replaces returns to its own, so no compound limits their chemical potentials. The Fermi level is in the middle of HSE06's gap, and each method has its own lowest charge there. The elements have r²SCAN's structures and magnetic orders in each method, but for weak moments and moves worth under 0.05 eV, and any change that r²SCAN found in a larger supercell is added in each. Unless it's noted otherwise, the r²SCAN and rev-vdW-DF2 values are VASP's, shifted by our DFT code's difference from it on single points in r²SCAN. The HSE06 value comes from the same code and supercells as its levels, with no dispersion forces. The rev-vdW-DF2 value comes from single points in VASP on r²SCAN's structures and spins, at each charge within 0.5 eV of the lowest in r²SCAN. HSE06's and rev-vdW-DF2's formation energies haven't been checked against measurements.", "r²SCAN": {"program": "VASP, shifted towards our DFT code", "charge": -2, "energy_eV": 3.03}, "HSE06": {"program": "our DFT code", "charge": -2, "energy_eV": 3.08, "by_charge_with_fermi_level_at_valence_band_top_eV": {"+1": 3.94, "0": 3.95, "−1": 4.45, "−2": 5.37}}, "rev-vdW-DF2": {"program": "VASP, shifted towards our DFT code", "charge": -2, "energy_eV": 2.81}, "agreement": {"on_the_sign": "they agree", "spread_eV": 0.27, "spread_as_percent_of_the_mean_size": 9}}, "explaining_quantities": {"about": "These are for the first supercell, and the charges that came out stable, except those whose energy is only an estimate. Each functional relaxes from the last one's structure, and stops once it's predicted to gain under 8 meV more (16 in r²SCAN, after its first step), so distances may be a few hundredths of an Å off its own minimum, or still the last one's. One k-point can split bonds that should be equal, by as much as 6% for a soft centre in a narrow gap, and so a splitting of that size doesn't show a real distortion. A guest's move off its site may be false too. Orbitals are Kohn–Sham ones at the supercell's one k-point, which misses the band edges, and count from that functional's own valence-band top with no correction for the cell's charge, so they aren't transition levels. The nearest atoms needn't all be bonded.", "host_band_edges_on_r²SCAN's_structure_with_the_mean_potentials_aligned": {"r²SCAN": {"valence_band_top_eV": 0.0, "conduction_band_bottom_eV": 1.89}, "HSE06": {"valence_band_top_eV": -0.26, "conduction_band_bottom_eV": 2.03}}, "host_static_permittivity_in_r²SCAN_principal_values": [10.9, 10.9, 10.9], "r²SCAN": {"moments_and_shares": "within VASP's atomic spheres", "nearest_atoms_of_the_replaced_atom_Å": {"P": [2.36, 2.36, 2.36, 2.36]}, "by_charge": {"+1": {"nearest_atoms_Å": {"P": [2.47, 2.47, 2.47, 2.47]}, "guest_off_its_site_Å": 0.01, "largest_move_of_a_host_atom_Å": 0.11, "the_cell's_moment_μB": 3, "moment_on_the_guest_μB": 0.34, "highest_filled_orbital": {"eV": -0.43, "percent_on_the_guest": 14}, "lowest_empty_orbital": {"eV": 0.02, "percent_on_the_guest": 23}}, "0": {"is_settled": false, "nearest_atoms_Å": {"P": [2.42, 2.42, 2.48, 2.49]}, "guest_off_its_site_Å": 0.09, "largest_move_of_a_host_atom_Å": 0.13, "the_cell's_moment_μB": 2, "moment_on_the_guest_μB": 0.26, "highest_filled_orbital": {"eV": -0.06, "percent_on_the_guest": 23}, "lowest_empty_orbital": {"eV": 0.27, "percent_on_the_guest": 24}}, "-1": {"nearest_atoms_Å": {"P": [2.43, 2.43, 2.44, 2.44]}, "guest_off_its_site_Å": 0.02, "largest_move_of_a_host_atom_Å": 0.1, "percent_of_the_trapped_carrier_on_the_guest": 32}, "-2": {"nearest_atoms_Å": {"P": [2.43, 2.43, 2.43, 2.44]}, "guest_off_its_site_Å": 0.01, "largest_move_of_a_host_atom_Å": 0.07, "the_cell's_moment_μB": 0, "highest_filled_orbital": {"eV": 0.37, "percent_on_the_guest": 30}, "lowest_empty_orbital": {"eV": 2.25, "percent_on_the_guest": 2}}}}, "HSE06": {"moments_and_shares": "Hirshfeld's and Voronoi's, in our DFT code", "nearest_atoms_of_the_replaced_atom_Å": {"P": [2.36, 2.36, 2.36, 2.36]}, "by_charge": {"+1": {"nearest_atoms_Å": {"P": [2.48, 2.48, 2.48, 2.48]}, "guest_off_its_site_Å": 0.01, "largest_move_of_a_host_atom_Å": 0.12, "the_cell's_moment_μB": 3, "moment_on_the_guest_μB": 0.47, "highest_filled_orbital": {"eV": -0.51, "percent_on_the_guest": 8}, "lowest_empty_orbital": {"eV": 0.41, "percent_on_the_guest": 15}}, "0": {"nearest_atoms_Å": {"P": [2.42, 2.42, 2.49, 2.5]}, "guest_off_its_site_Å": 0.09, "largest_move_of_a_host_atom_Å": 0.13, "the_cell's_moment_μB": 2, "moment_on_the_guest_μB": 0.34, "highest_filled_orbital": {"eV": -0.1, "percent_on_the_guest": 14}, "lowest_empty_orbital": {"eV": 0.64, "percent_on_the_guest": 16}}, "-1": {"nearest_atoms_Å": {"P": [2.43, 2.44, 2.44, 2.45]}, "guest_off_its_site_Å": 0.02, "largest_move_of_a_host_atom_Å": 0.11, "the_cell's_moment_μB": 1, "moment_on_the_guest_μB": 0.2, "highest_filled_orbital": {"eV": 0.11, "percent_on_the_guest": 15}, "lowest_empty_orbital": {"eV": 0.78, "percent_on_the_guest": 19}}, "-2": {"nearest_atoms_Å": {"P": [2.43, 2.43, 2.44, 2.44]}, "guest_off_its_site_Å": 0.01, "largest_move_of_a_host_atom_Å": 0.07, "the_cell's_moment_μB": 0, "highest_filled_orbital": {"eV": 0.27, "percent_on_the_guest": 18}, "lowest_empty_orbital": {"eV": 2.67, "percent_on_the_guest": 1}}}}, "DD-RSH-CAM": {"moments_and_shares": "Hirshfeld's and Voronoi's, in our DFT code", "nearest_atoms_of_the_replaced_atom_Å": {"P": [2.35, 2.35, 2.35, 2.35]}, "by_charge": {"+1": {"nearest_atoms_Å": {"P": [2.48, 2.49, 2.49, 2.49]}, "guest_off_its_site_Å": 0.01, "largest_move_of_a_host_atom_Å": 0.14, "the_cell's_moment_μB": 3, "moment_on_the_guest_μB": 0.43, "highest_filled_orbital": {"eV": -0.5, "percent_on_the_guest": 7}, "lowest_empty_orbital": {"eV": 0.58, "percent_on_the_guest": 14}}, "0": {"nearest_atoms_Å": {"P": [2.42, 2.43, 2.5, 2.5]}, "guest_off_its_site_Å": 0.09, "the_cell's_moment_μB": 2, "moment_on_the_guest_μB": 0.31, "highest_filled_orbital": {"eV": -0.07, "percent_on_the_guest": 13}, "lowest_empty_orbital": {"eV": 0.81, "percent_on_the_guest": 14}}, "-1": {"nearest_atoms_Å": {"P": [2.44, 2.44, 2.45, 2.45]}, "guest_off_its_site_Å": 0.02, "largest_move_of_a_host_atom_Å": 0.13, "the_cell's_moment_μB": 1, "moment_on_the_guest_μB": 0.18, "highest_filled_orbital": {"eV": 0.13, "percent_on_the_guest": 14}, "lowest_empty_orbital": {"eV": 0.93, "percent_on_the_guest": 17}}, "-2": {"nearest_atoms_Å": {"P": [2.44, 2.44, 2.45, 2.45]}, "guest_off_its_site_Å": 0.01, "largest_move_of_a_host_atom_Å": 0.09, "the_cell's_moment_μB": 0, "highest_filled_orbital": {"eV": 0.26, "percent_on_the_guest": 16}, "lowest_empty_orbital": {"eV": 2.79, "percent_on_the_guest": 1}}}}}, "structure": {"host": {"relaxed_in": "r²SCAN", "relaxed_by": "our DFT code", "cell": {"a": 5.459}, "sites": [["Ga", "3c", 0, 0.5, 0.5], ["Al", "1a", 0, 0, 0], ["P", "4e", 0.25, 0.25, 0.25]], "starting_structure": "an ordered model of a disordered alloy, made by putting other elements into a structure from the Materials Project or the Crystallography Open Database and relaxing it with the learned potential PET-OMat"}, "defect_in_r²SCAN": {"supercell_vectors_Å": [[-5.459, -5.459, 5.459], [-5.459, 5.459, 5.459], [-5.459, 0.0, -10.919]], "the_16_nearest_atoms_from_the_guest_by_charge_Å": {"+1": [["P", 1.43, 1.42, 1.42], ["P", 1.43, -1.42, -1.43], ["P", -1.42, 1.43, -1.43], ["P", -1.43, -1.43, 1.42], ["Ga", 0.03, -2.74, 2.73], ["Ga", -2.74, -2.74, -0.03], ["Ga", -2.74, 0.02, 2.74], ["Ga", -0.03, -2.74, -2.75], ["Ga", -0.01, 2.75, 2.74], ["Ga", 2.75, -2.74, 0.02], ["Ga", 2.75, -0.02, 2.74], ["Ga", -2.74, -0.02, -2.75], ["Ga", -2.74, 2.75, 0.02], ["Ga", 0.03, 2.74, -2.75], ["Ga", 2.75, 0.02, -2.75], ["Ga", 2.76, 2.75, -0.03]], "0, not settled": [["P", 1.47, -1.28, -1.43], ["P", -1.47, -1.27, 1.44], ["P", -1.43, 1.49, -1.38], ["P", 1.42, 1.49, 1.4], ["Ga", 0.01, -2.61, -2.71], ["Ga", 0.0, -2.61, 2.72], ["Ga", -2.75, -2.63, 0.02], ["Ga", 2.76, -2.63, -0.01], ["Ga", -2.74, 0.07, -2.72], ["Ga", 2.74, 0.07, 2.73], ["Ga", 0.01, 2.81, -2.71], ["Ga", -0.01, 2.81, 2.72], ["Ga", 2.78, 0.09, -2.76], ["Ga", -2.78, 0.09, 2.77], ["Ga", 2.74, 2.82, -0.02], ["Ga", -2.75, 2.83, 0.02]], "-1": [["P", 1.43, -1.34, -1.44], ["P", -1.44, -1.34, 1.43], ["P", 1.43, 1.37, 1.43], ["P", -1.43, 1.36, -1.44], ["Ga", -0.02, -2.69, 2.73], ["Ga", 2.73, -2.68, -0.04], ["Ga", -2.73, -2.69, 0.02], ["Ga", 0.03, -2.69, -2.74], ["Ga", 0.03, 2.72, 2.71], ["Ga", -0.02, 2.71, -2.72], ["Ga", 2.72, 2.72, 0.02], ["Ga", -2.72, 2.72, -0.03], ["Ga", 2.76, 0.04, 2.76], ["Ga", -2.78, -0.01, 2.75], ["Ga", 2.77, -0.02, -2.76], ["Ga", -2.76, 0.03, -2.77]], "-2": [["P", -1.4, -1.41, 1.4], ["P", 1.4, -1.41, -1.4], ["P", 1.4, 1.41, 1.4], ["P", -1.4, 1.41, -1.41], ["Ga", -2.72, -0.05, 2.72], ["Ga", 2.72, -0.05, -2.72], ["Ga", 0.04, 2.73, 2.72], ["Ga", -2.72, 2.73, -0.04], ["Ga", 2.72, 2.73, 0.04], ["Ga", -0.03, 2.73, -2.72], ["Ga", 2.73, 0.05, 2.73], ["Ga", -2.72, 0.05, -2.73], ["Ga", 2.73, -2.74, -0.05], ["Ga", -2.73, -2.74, 0.05], ["Ga", -0.05, -2.74, 2.74], ["Ga", 0.05, -2.74, -2.74]]}}}, "notes": {"on all the methods": ["Charges from +4 to −4 were calculated, in a supercell of 48 atoms whose images lie 9.5 Å apart. There, at one mean-value k-point, away from Γ, VASP relaxed 69 defect structures with PBEsol, and then, with r²SCAN, the best at each charge that the defect held. A relaxation stops, often at its first step in the second functional, once it is predicted to gain under 4 meV more in the first or 8 meV in the second (16 after its first step), and that gain is counted. One that runs out of steps may have up to 50 meV left. The size correction (after Kumagai and Oba) uses a static permittivity of 10.9. Of the structures in PBEsol, 40 began from random distortions, at charges of +1, 0, −1 and −2. Where PBEsol left other forms near the best there, the lowest few were relaxed in r²SCAN too. That stage found no clearly lower state that is counted.", "With r²SCAN, VASP also ran the states that are stable or nearly so in a larger supercell, of 96 atoms whose images lie 13.4 Å apart, but at a charge of +1, a carrier that was held in the first cell didn't stay localised there by our test, which can be too strict. So they all keep the first cell's energies, of which that state's is less sure than usual.", "Only the nearest neighbours are listed, so longer bonds may be left out.", "Every value leaves out spin–orbit coupling, which in r²SCAN narrows the host's gap by 0.02 eV (1%).", "The host was relaxed with its symmetry kept. On a coarser k-mesh that both codes took, VASP's gap with the supercell's PAW files differs from our DFT code's in HSE06 by +0.000 eV (+0.0%), and in DD-RSH-CAM by +0.007 eV (+0.3%).", "DD-RSH-CAM's share of exact exchange comes from the electronic permittivity in r²SCAN, and wasn't made self-consistent. Fitted to the screening in the random-phase approximation on r²SCAN's bands, its inverse range is 1.25 Å⁻¹.", "The search can still miss a lower structure. In 91 settled defects of a random sample, twelve further random starting structures at each charge that they held lowered the least energy at some Fermi level by over 0.1 eV in 11, in r²SCAN's first supercell. The median of those falls was 0.4 eV (17% of the gap), and the largest 1.9 eV. Counting unstable charges too, 27 of 424 states fell by over 0.1 eV. This record's values include no such further random structures.", "To scale any error here, 0.1 eV is 4.4% of this crystal's gap in HSE06. The tests and other runs of ours that the methods' notes cite mostly used earlier builds of the programs."], "on r²SCAN": ["Aligned by the mean electrostatic potential, HSE06's valence-band top lies 0.26 eV below r²SCAN's, and its conduction-band bottom 0.14 eV above r²SCAN's, whose gap is 1.89 eV with the supercell's settings. Unless it is said below, a deep level stays put while those edges move, so its depth changes by that edge's shift.", "The level (0/−1) isn't settled, since if the localised hole comes out too deep, it comes out too near the valence band. The crossing (0/−2) doesn't depend on that, and lies 0.81 eV above the valence-band top. At the level (−1/−2) the hole is localised on a single Ag (one with 4 P neighbours), though it is at the point of spreading. Its energy is taken from the orbital that it empties, in the distorted cell with that orbital filled, since r²SCAN would spread it out, and moves with the valence-band top from r²SCAN to HSE06. In our tests holes that spread this far over their neighbours came out 0.2 to 0.3 eV too deep in a cell of the usual size.", "At a charge of −2, it has 4 P at 2.43 Å, where Al had 4 P at 2.36 Å. At a charge of 0, with two unpaired electrons and 57% of the atoms' spin on one Ag and two P, it has 4 P at 2.42 to 2.49 Å, where Al had 4 P at 2.36 Å. At a charge of +1, with three unpaired electrons and 70% of the atoms' spin on one Ag and four P, it has 4 P at 2.47 Å, where Al had 4 P at 2.36 Å. At a charge of −1 the defect has the localised hole. 32% of its orbital is on one Ag, with 37% in all on four P nearby. The Ag's 4 bonds to P, of 2.43 Å, hardly change.", "These energies put the crystal 3 meV per atom above its competing phases of other formulas, which is within the functional's error, so it is taken as level with them, which narrows the chemical potentials' range or fixes them.", "The following capture's numbers are only for information, and aren't settled, since the carrier is loosely trapped, and in an earlier test in GaN such a one's emission came out 0.8 eV too low, or 23% of its gap. At a charge of −1 the defect can capture an electron from the conduction-band bottom, which frees 1.23 eV. The atoms then move, by 1.8 amu^½ Å in mass-weighted distance, and give 0.15 eV to phonons, so the emission peaks at 1.08 eV. Of that relaxation, 0.05 eV is the correction for the cell's size, mostly for the ions' polarisation beyond it. The motion and its forces are only those within the cell. By the forces that set off that motion, the phonons' mean energy is 29 meV, and so the Huang–Rhys factor is 5.3. That makes the band 0.16 eV wide at half its height in the cold, and 0.22 eV at 300 K. The two states' parabolas cross 1.9 eV up, which is the classical barrier to capture without light. Any error in HSE06's gap passes into these energies.", "Where Ag has a partly filled d or f shell, its levels are less sure, since r²SCAN misplaces such a shell. The spin isn't settled, since with no unpaired electrons the charge of 0 lies only about 0.05 eV higher than with two.", "These numbers aren't settled, and are only for information. Counted from the valence-band top, the runs put the level (0/−1) at 0.56 eV.", "With the Fermi level at the valence-band top, the formation energy is 4.97 eV at a charge of +4 and 3.87 eV at +3. By these runs those charges are never stable, and in a larger cell the defect may not keep them.", "With the Fermi level less than 0.34 eV below the conduction-band bottom its energy is below zero, so it would form until it had pushed the Fermi level back.", "At a charge of +2, where it isn't stable, the last carriers may be the band's own, which only so small a cell holds near the defect. The level (+1/0) lies inside r²SCAN's own valence band, and would leave the gap if it moved with that edge to HSE06's. The level (+1/0) lies so near the valence-band top that the charge +1 may not be stable. The charge −1 is stable by only 0.25 eV, which is within this method's error, so it may not be stable at all.", "The chemical potentials rest on energies at 0 K in r²SCAN, by our DFT code, of the elements, the host and any competing phases, each relaxed within its symmetry and searched for lower magnetic states in small cells. Those phases were picked from lists of known and predicted crystals by earlier calculations and learned potentials' estimates, so one may have been missed. Unmeasured cells that seem to be only the host with a little of the guest weren't counted."], "on HSE06": ["Our DFT code then relaxed the perfect cell and nine of the defect's structures in HSE06, on the same lattice. The perfect cell's atoms hardly moved. The valence-band top and the gap of 2.29 eV are HSE06's by our DFT code for the crystal's own cell, whose atoms were relaxed likewise, but on a k-mesh and with its symmetry kept. That hardly changed the gap.", "At each structure's end our DFT code searched for a lower electronic state, with the net spin free. The atoms were held in that search, so it can miss a state that is lower only once they have moved. For the states that count it found none more than 0.03 eV lower.", "As the Fermi level rises through the gap, the defect's charge goes from +1 to 0, then −1, then −2. (+1/0) lies 0.01 eV above the valence-band top and 2.27 eV below the conduction-band bottom. (0/−1) lies 0.50 eV above the valence-band top and 1.79 eV below the conduction-band bottom. (−1/−2) lies 0.92 eV above the valence-band top and 1.37 eV below the conduction-band bottom.", "Counting from the valence-band top, the study from r²SCAN's energies, in the same gap, has (+1/0) at 0.09 eV; (0/−1) unsettled at 0.56 eV; (−1/−2) at 1.05 eV. That study's energy at a charge of −1 isn't plain r²SCAN's, whose self-interaction tends to spread a carrier. The trapped hole's energy is taken from its orbital, as calculated in the same structure without that carrier.", "At a charge of −2, it has 4 P at 2.43 Å, where Al had 4 P at 2.36 Å. At a charge of −1, with one unpaired electron and 67% of the atoms' spin on one Ag and four P, it has 4 P at 2.44 Å, where Al had 4 P at 2.36 Å. At a charge of 0, with two unpaired electrons and 60% of the atoms' spin on three P and one Ag, it has 4 P at 2.42 to 2.50 Å, where Al had 4 P at 2.36 Å. At a charge of +1, with three unpaired electrons and 66% of the atoms' spin on one Ag and four P, it has 4 P at 2.48 Å, where Al had 4 P at 2.36 Å.", "The defect's own relaxation in HSE06 gained 0.02 eV at +4, 0.01 eV at +3, 0.03 eV at +2, 0.00 eV at +1, 0.00 eV at 0, 0.00 eV at −1 and 0.00 eV at −2. With self-interaction taken out, the study in r²SCAN traps a hole 1.05 eV from the valence-band top, at a charge of −1. Methods can differ by half an eV or more on such a carrier, even on one structure.", "At a charge of −1 the defect can capture an electron from the conduction-band bottom, which frees 1.37 eV. The atoms then move, by 2.3 amu^½ Å in mass-weighted distance, and give 0.19 eV to phonons, so the emission peaks at 1.18 eV. Of that relaxation, 0.05 eV is the correction for the cell's size, mostly for the ions' polarisation beyond it. The motion and its forces are only those within the cell. By the forces that set off that motion, the phonons' mean energy is 29 meV, and so the Huang–Rhys factor is 6.4. That makes the band 0.17 eV wide at half its height in the cold, and 0.24 eV at 300 K. The two states' parabolas cross 1.9 eV up, which is the classical barrier to capture without light. Any error in HSE06's gap passes into these energies. Stiff modes rule the phonons' mean energy, so the Huang–Rhys factor is a lower bound. This isn't the light of a transition within Ag's own d or f shells, which wasn't calculated. This hybrid's light, as it's calculated here, wasn't checked against measurement.", "Where Ag has a partly filled d or f shell, its levels are less sure, since its starting structures and spins come from semilocal functionals, and a hybrid too can misplace such a shell.", "The level (+1/0) lies so near the valence-band top that the charge +1 may not be stable.", "The search can miss holes that are trapped on separate anions, and the hybrid was given a further start for them only where its notes say so, on one choice of atoms. So a state with several holes may lie lower than any here, by some tenths of an eV or more, which would move or add levels on the valence band's side."], "on DD-RSH-CAM": ["Our DFT code then relaxed the perfect cell and nine of the defect's structures in DD-RSH-CAM, on the same lattice. The perfect cell's atoms moved by up to 0.01 Å, which gained 0.01 eV, and the defect's structures were given the same moves beforehand. The valence-band top and the gap of 2.38 eV are DD-RSH-CAM's by our DFT code for the crystal's own cell, whose atoms were relaxed likewise, but on a k-mesh and with its symmetry kept. That widened the gap by 0.01 eV. DD-RSH-CAM's share of exact exchange falls from 100% at short range to 11% at long range, which is the inverse of the crystal's electronic permittivity, and is half way between at 0.4 Å.", "At each structure's end our DFT code searched for a lower electronic state, with the net spin free. The atoms were held in that search, so it can miss a state that is lower only once they have moved. For the states that count it found none more than 0.03 eV lower.", "As the Fermi level rises through the gap, the defect's charge goes from +1 to 0, then −1, then −2. (+1/0) lies 0.11 eV above the valence-band top and 2.27 eV below the conduction-band bottom. (0/−1) lies 0.58 eV above the valence-band top and 1.79 eV below the conduction-band bottom. (−1/−2) lies 0.98 eV above the valence-band top and 1.39 eV below the conduction-band bottom.", "Counting from the valence-band top, the study from r²SCAN's energies, in HSE06's gap of 2.3 eV, has (+1/0) at 0.09 eV; (0/−1) unsettled at 0.56 eV; (−1/−2) at 1.05 eV. That puts (+1/0) 2.20 eV and (−1/−2) 1.23 eV below HSE06's conduction-band bottom. That study's energy at a charge of −1 isn't plain r²SCAN's, whose self-interaction tends to spread a carrier. The trapped hole's energy is taken from its orbital, as calculated in the same structure without that carrier.", "At a charge of −2, it has 4 P at 2.44 Å, where Al had 4 P at 2.35 Å. At a charge of −1, with one unpaired electron and 68% of the atoms' spin on one Ag and four P, it has 4 P at 2.45 Å, where Al had 4 P at 2.35 Å. At a charge of 0, with two unpaired electrons and 60% of the atoms' spin on three P and one Ag, it has 4 P at 2.42 to 2.50 Å, where Al had 4 P at 2.35 Å. At a charge of +1, with three unpaired electrons and 66% of the atoms' spin on one Ag and four P, it has 4 P at 2.49 Å, where Al had 4 P at 2.35 Å.", "The defect's own relaxation in DD-RSH-CAM gained 0.04 eV at +4, 0.03 eV at +3, 0.06 eV at +2, 0.02 eV at +1, 0.01 eV at 0, 0.01 eV at −1 and 0.01 eV at −2. With self-interaction taken out, the study in r²SCAN traps a hole 1.05 eV from the valence-band top, at a charge of −1. Methods can differ by half an eV or more on such a carrier, even on one structure.", "At a charge of −1 the defect can capture an electron from the conduction-band bottom, which frees 1.39 eV. The atoms then move, by 2.3 amu^½ Å in mass-weighted distance, and give 0.19 eV to phonons, so the emission peaks at 1.20 eV. Of that relaxation, 0.05 eV is the correction for the cell's size, mostly for the ions' polarisation beyond it. The motion and its forces are only those within the cell. By the forces that set off that motion, the phonons' mean energy is 30 meV, and so the Huang–Rhys factor is 6.5. That makes the band 0.18 eV wide at half its height in the cold, and 0.25 eV at 300 K. The two states' parabolas cross 1.9 eV up, which is the classical barrier to capture without light. Any error in DD-RSH-CAM's gap passes into these energies. Stiff modes rule the phonons' mean energy, so the Huang–Rhys factor is a lower bound. This isn't the light of a transition within Ag's own d or f shells, which wasn't calculated. This hybrid's light, as it's calculated here, wasn't checked against measurement.", "Where Ag has a partly filled d or f shell, its levels are less sure, since its starting structures and spins come from semilocal functionals, and a hybrid too can misplace such a shell.", "The level (+1/0) lies so near the valence-band top that the charge +1 may not be stable.", "The search can miss holes that are trapped on separate anions, and the hybrid was given a further start for them only where its notes say so, on one choice of atoms. So a state with several holes may lie lower than any here, by some tenths of an eV or more, which would move or add levels on the valence band's side."]}, "run_times": ["HSE06 single point, with a search for lower states, in our DFT code, 2 runs (48 atoms): 48 to 89 s each on 8 vCPUs (AMD EPYC, Intel Xeon).", "HSE06 relaxation, with a search for lower states, in our DFT code, 10 runs (48 atoms): 38 to 2,639 s each on 8 vCPUs (AMD EPYC, Intel Xeon).", "HSE06 band edges of the host in our DFT code, 2 runs (8 atoms): 6 to 7 s each on 16 vCPUs (AMD EPYC, Intel Xeon).", "HSE06 relaxation of the host's own cell in our DFT code (8 atoms): 9 s on 8 vCPUs (AMD EPYC).", "DD-RSH-CAM single point, with a search for lower states, in our DFT code, 2 runs (48 atoms): 58 to 272 s each on 8 vCPUs (AMD EPYC, Intel Xeon).", "DD-RSH-CAM relaxation, with a search for lower states, in our DFT code, 10 runs (48 atoms): 133 to 2,470 s each on 8 vCPUs (AMD EPYC, Intel Xeon).", "DD-RSH-CAM band edges of the host in our DFT code, 2 runs (8 atoms): 9 s each on 16 vCPUs (AMD EPYC).", "DD-RSH-CAM relaxation of the host's own cell in our DFT code (8 atoms): 35 s on 8 vCPUs (Intel Xeon).", "HSE06 single point of a reference in our DFT code, 2 runs (1 atoms): 9 s each on 8 vCPUs (AMD EPYC).", "r²SCAN single point, with a search for lower states, in our DFT code, 5 runs (48 atoms): 25 to 211 s each on 8 vCPUs (AMD EPYC, Intel Xeon).", "r²SCAN single point of a reference in our DFT code, 2 runs (1 atoms): 3 to 5 s each on 8 vCPUs (AMD EPYC)."]}